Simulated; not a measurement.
{"property": "core-level binding energies and their shifts (XPS)", "surface": "hydroxylated monoclinic HfO₂(-111), with 2.3 terminal OH, 2.3 bridging OH and 2.3 H₂O per nm²", "species": "Hf(NEtMe)4 (tetrakis(ethylmethylamido)hafnium), after a reaction on the surface. It has become C12H33HfN4 (with H from the slab, bonded to the surface's Hf and O). Within the slab 2 O–H bonds opened and 1 O–H bond formed.", "structure_from": "r²SCAN+rVV10 in our DFT code relaxed it, after a search with a learned potential. That search was for the whole adsorbate and met this product on the way, so other products may lie lower, and the barrier to it wasn't calculated. In that functional it lies at -2.61 eV from the clean slab and the free adsorbate.", "series": ["Core levels of the products of the adsorption of compounds of Hf on hydroxylated monoclinic HfO₂(-111), with 2.3 terminal OH, 2.3 bridging OH and 2.3 H₂O per nm², changing the ligands", "Core levels of the products of the adsorption of Hf(NEtMe)4 on monoclinic HfO₂(-111), changing how the surface is ended"], "slab": "The slab was cut from the bulk crystal, with 3 trilayers, of which the lowest is held. Water was partly split on it, at places that were sought with the learned potential PET-MAD and ranked in r²SCAN+rVV10. Its back has the same ending, which is held too. Here its cell has 56 H, 84 O, 37 Hf, 12 C and 4 N in all, on 1.31 nm², which makes 0.76 of the added species per nm².", "definition": "A binding energy is the energy that takes one electron out of that atom's core shell, with the other electrons relaxed and the nuclei held, as in the main line of an X-ray photoelectron spectrum (XPS). It counts from the clean face's vacuum level, with the substrate's own lines held where they are on the clean face, as spectra are aligned in practice. A measured spectrum counts from the sample's Fermi level, and so lies several eV lower, so it's the distances between the lines here, the substrate's included, that compare with one. A shift is this line less the other, so that a positive one is a higher binding energy. Its initial-state part is the change in the depth of the shell's Kohn–Sham level without a hole, and its final-state part is the rest, which is negative where the hole is better screened. Satellites, multiplets and vibrations are left out.", "method": "Plane-wave PAW DFT in VASP 6.6.1, in r²SCAN, HSE06 and PBEsol, all on that one structure, with a cutoff of 450 eV, real-space projectors, Gaussian smearing of 0.05 eV, the Γ point, and the Coulomb kernel cut off across the vacuum. The PAW files are H, O, Hf_sv_GW, C and N_GW. Each energy is the difference of two self-consistent total energies, with and without the hole (ΔSCF). The hole is spherical and has no spin, and the rest of the core is frozen. The runs have no spin. The electron leaves the slab. Our own classical correction turns the thin slab, with a hole in every cell, into a thick solid with one hole. It treats the hole as a charge in a layered dielectric (after Komsa and Pasquarello, Phys. Rev. Lett. 110, 095505, 2013), whose permittivity is the slab's own answer to a field in r²SCAN. With a hole the bands' fillings are held, with few or no empty bands, so VASP's warnings of too few bands and of their order are expected. The energy is minimised until a step gains under 3 meV, or for at most 16 steps (twice, if those still gain over 30), in PBEsol from the ground state's orbitals, and then in each other functional from the last one's. That aims at the state which grows out of the ground state, though where the hole pulls an empty level down, electrons can drift into it. Charges are Bader's, from critic2, and count the hole's own. They're only a rough guide to a shift, since a hole makes its atom's basin swell, and the border between two atoms of one element moves easily. So a species' gain of Bader electrons overstates what the hole draws from the slab, most of all where its atom is bonded to the surface. A bond here is a distance within about 0.4 Å of the sum of two covalent radii.", "scale": "The calculation gives only differences, so each functional is made to match one measured line of each element, which no shift depends on: Hf 4f7/2 at 14.2 eV from the Fermi level in hafnium (as given by the X-Ray Data Booklet), with HSE06 made to match r²SCAN on HfCl4 gas instead; N 1s at 405.52 eV in NH3 gas (as given by Jana and Herbert, 2023); C 1s at 290.84 eV in CH4 gas (as given by Wang and Chong, 2025); O 1s at 539.9 eV in H2O gas (as given by Ozaki et al., 2016). ", "known_errors": "Our lab check was on OH, water and small molecules on oxides, half of them on TiO₂. r²SCAN missed 14 measured shifts between two lines of one element in one sample by 0.30 eV on average, or 11% of their mean size (HSE06 by 0.31 eV and PBEsol by 0.29 eV), and by 1.1 at most, and had the right sign in 14 of the 14 of 0.2 eV or more. It missed 4 distances between lines of unlike elements by 0.34 eV on average, or 0.16% (HSE06 by 0.26 eV and PBEsol by 0.53 eV), and by 0.5 at most. That met our own marks. It had no case like this one, with such a species on this sort of substrate, so these values' errors may be larger. A transition metal's own line in a compound is less sure: r²SCAN missed 6 measured shifts of Ti, Cr, Fe and Co between gases by 0.45 eV on average, or 18% (HSE06 by 0.30 eV). The scale of Hf is set in a metallic crystal, and carries over to other materials less well. On such scales r²SCAN's binding energies of gases were off from measurements by -0.1 to +0.1 eV for Sn, -1.2 to -0.3 eV for Ti, -1.1 to -0.3 eV for Cr, +0.3 to +0.4 eV for Fe and +0.2 to +0.9 eV for Co (at most 0.3%), and no other element was tested. A distance between such a line and another element's has that error too, and shifts between like compounds should be surer. On the molecules by which we chose the PAW files, r²SCAN's shifts differed on average from those of all-electron PySCF, whose whole core relaxes, by 0.04 eV for Hf (2%; 3 molecules; 0.25 eV in the final-state part alone), 0.04 eV for N (1%; 8 molecules; 0.02 eV in the final-state part alone), 0.05 eV for C (1%; 10 molecules; 0.03 eV in the final-state part alone) and 0.03 eV for O (2%; 8 molecules; 0.05 eV in the final-state part alone). In tests on a few insulators and semiconductors, a line moved by 0.03 eV on average and 0.16 at most with the holes twice as far apart, at the same coverage (21 holes, in PBEsol); by 0.03 eV on average and 0.10 at most with a thicker slab (9 holes, in PBEsol); by 0.01 eV on average and 0.08 at most with a finer k-mesh (15 holes, in PBEsol); by 0.03 eV on average and 0.13 at most with a cutoff of 600 eV and exact projectors (9 holes, in r²SCAN). Between our thin slabs of one compound, the distance of the substrate's own lines from each other varies by up to about 0.4 eV (0.7 in SrTiO₃). No shift of a surface species from a free molecule was checked against measurements, and such a one also has the error of the face's vacuum level. The lines are for this coverage, and include the field of the species in the other cells. In three PBEsol tests outside metals, a quarter of the coverage moved a line by 0.14 to 0.37 eV, or 14 to 27% of the species' change to the vacuum level. A line also depends on its structure: bonds 0.02 Å shorter moved one molecule's Hf 4f by 0.22 eV.", "substrate": {"about": "Its own lines are of a hole on one atom near the clean slab's middle, which is only 5 Å under its outermost atoms, moved by their initial-state shifts to the mean of that element's atoms there.", "binding_energy_eV": {"Hf 4f7/2": {"r²SCAN": 20.85, "HSE06": 20.83, "PBEsol": 20.5}, "O 1s": {"r²SCAN": 534.74, "HSE06": 534.72, "PBEsol": 534.89}}, "standard_deviation_of_those_atoms'_levels_in_r²SCAN_eV": {"Hf": 0.04, "O": 0.27}, "electronic_permittivity_in_the_slab's_middle_in_r²SCAN": 4.5, "change_of_the_vacuum_level_from_the_clean_face's_in_r²SCAN_eV": -0.53}, "lines": [{"line": "Hf 4f7/2", "atom": "Hf1", "which_is": "Hf in C12H33HfN4, bonded to 4 N, and to 2 O of the surface", "atoms_like_it_with_itself": 1, "bond_lengths_ang": {"N": [2.09, 2.1, 2.3, 2.46], "surface O": [2.15, 2.18]}, "height_over_the_clean_face's_outermost_heavy_atom_ang": 1.3, "binding_energy_eV": {"r²SCAN": 20.73, "HSE06": 20.77, "PBEsol": 20.35}, "shifts": [{"from": "the substrate's own line", "eV": {"r²SCAN": -0.12, "HSE06": -0.06, "PBEsol": -0.15}, "initial-state_part_in_r²SCAN_eV": -0.09, "final-state_part_in_r²SCAN_eV": -0.03}, {"from": "free Hf(NEtMe)4's Hf bonded to 4 N", "eV": {"r²SCAN": 0.6, "HSE06": 0.64, "PBEsol": 0.49}, "initial-state_part_in_r²SCAN_eV": 1.44, "final-state_part_in_r²SCAN_eV": -0.84}], "in_r²SCAN": {"bader_charge_without_and_with_the_hole_e": [2.52, 2.53], "species'_gain_of_bader_electrons_with_the_hole": 0.26, "correction_for_the_hole's_images_already_included_eV": 2.97}}, {"line": "N 1s", "atom": "N2", "which_is": "N in C12H33HfN4, bonded to 2 C and Hf, and to Hf of the surface", "atoms_like_it_with_itself": 1, "bond_lengths_ang": {"C": [1.48, 1.49], "Hf": [2.3], "surface Hf": [2.53]}, "height_over_the_clean_face's_outermost_heavy_atom_ang": 0.6, "binding_energy_eV": {"r²SCAN": 402.6, "HSE06": 402.7, "PBEsol": 402.73}, "shifts": [{"from": "free Hf(NEtMe)4's N bonded to 2 C and Hf", "eV": {"r²SCAN": -0.15, "HSE06": -0.12, "PBEsol": -0.2}, "initial-state_part_in_r²SCAN_eV": 0.95, "final-state_part_in_r²SCAN_eV": -1.1}], "in_r²SCAN": {"bader_charge_without_and_with_the_hole_e": [-1.26, -1.19], "species'_gain_of_bader_electrons_with_the_hole": 0.18, "correction_for_the_hole's_images_already_included_eV": 2.86}}, {"line": "C 1s", "atom": "C3", "which_is": "C in C12H33HfN4, bonded to 3 H and N", "atoms_like_it_with_itself": 3, "bond_lengths_ang": {"H": [1.09, 1.1, 1.1], "N": [1.46]}, "height_over_the_clean_face's_outermost_heavy_atom_ang": 3.5, "binding_energy_eV": {"r²SCAN": 290.18, "HSE06": 290.2, "PBEsol": 290.15}, "shifts": [{"from": "free Hf(NEtMe)4's C bonded to 3 H and N (the mean of 4 such atoms, at 290.79 eV in r²SCAN, which lie from 290.73 to 290.92)", "eV": {"r²SCAN": -0.61, "HSE06": -0.61, "PBEsol": -0.61}, "initial-state_part_in_r²SCAN_eV": 0.24, "final-state_part_in_r²SCAN_eV": -0.85}], "in_r²SCAN": {"bader_charge_without_and_with_the_hole_e": [0.41, -0.76], "species'_gain_of_bader_electrons_with_the_hole": 0.14, "range_of_the_like_atoms'_initial-state_shifts_from_this_one_eV": [-0.21, 0.02], "correction_for_the_hole's_images_already_included_eV": 3.13}}, {"line": "C 1s", "atom": "C4", "which_is": "C in C12H33HfN4, bonded to 3 H and N", "atoms_like_it_with_itself": 1, "bond_lengths_ang": {"H": [1.09, 1.09, 1.1], "N": [1.47]}, "height_over_the_clean_face's_outermost_heavy_atom_ang": 1.9, "binding_energy_eV": {"r²SCAN": 290.77, "HSE06": 290.81, "PBEsol": 290.68}, "shifts": [{"from": "free Hf(NEtMe)4's C bonded to 3 H and N (the mean of 4 such atoms, at 290.79 eV in r²SCAN, which lie from 290.73 to 290.92)", "eV": {"r²SCAN": -0.02, "HSE06": 0.0, "PBEsol": -0.08}, "initial-state_part_in_r²SCAN_eV": 0.75, "final-state_part_in_r²SCAN_eV": -0.77}], "in_r²SCAN": {"bader_charge_without_and_with_the_hole_e": [0.31, -0.79], "species'_gain_of_bader_electrons_with_the_hole": 0.09, "correction_for_the_hole's_images_already_included_eV": 2.96}}, {"line": "N 1s", "atom": "N5", "which_is": "N in C12H33HfN4, bonded to H, 2 C and Hf", "atoms_like_it_with_itself": 1, "bond_lengths_ang": {"H": [1.02], "C": [1.47, 1.49], "Hf": [2.46]}, "height_over_the_clean_face's_outermost_heavy_atom_ang": 1.4, "binding_energy_eV": {"r²SCAN": 404.61, "HSE06": 404.72, "PBEsol": 404.62}, "shifts": [{"from": "free Hf(NEtMe)4's N bonded to 2 C and Hf", "eV": {"r²SCAN": 1.86, "HSE06": 1.91, "PBEsol": 1.69}, "initial-state_part_in_r²SCAN_eV": 2.19, "final-state_part_in_r²SCAN_eV": -0.33}], "in_r²SCAN": {"bader_charge_without_and_with_the_hole_e": [-1.17, -1.2], "species'_gain_of_bader_electrons_with_the_hole": 0.1, "correction_for_the_hole's_images_already_included_eV": 2.93}}, {"line": "N 1s", "atom": "N6", "which_is": "N in C12H33HfN4, bonded to 2 C and Hf", "atoms_like_it_with_itself": 2, "bond_lengths_ang": {"C": [1.46, 1.47], "Hf": [2.09]}, "height_over_the_clean_face's_outermost_heavy_atom_ang": 3.0, "binding_energy_eV": {"r²SCAN": 402.31, "HSE06": 402.34, "PBEsol": 402.46}, "shifts": [{"from": "free Hf(NEtMe)4's N bonded to 2 C and Hf", "eV": {"r²SCAN": -0.44, "HSE06": -0.47, "PBEsol": -0.47}, "initial-state_part_in_r²SCAN_eV": 0.4, "final-state_part_in_r²SCAN_eV": -0.84}], "in_r²SCAN": {"bader_charge_without_and_with_the_hole_e": [-1.26, -1.19], "species'_gain_of_bader_electrons_with_the_hole": 0.16, "correction_for_the_hole's_images_already_included_eV": 3.1}}, {"line": "C 1s", "atom": "C7", "which_is": "C in C12H33HfN4, bonded to 2 H, N and C", "atoms_like_it_with_itself": 4, "bond_lengths_ang": {"H": [1.1, 1.1], "N": [1.47], "C": [1.52]}, "height_over_the_clean_face's_outermost_heavy_atom_ang": 4.4, "binding_energy_eV": {"r²SCAN": 290.47, "HSE06": 290.52, "PBEsol": 290.48}, "shifts": [{"from": "free Hf(NEtMe)4's C bonded to 2 H, N and C", "eV": {"r²SCAN": -0.34, "HSE06": -0.34, "PBEsol": -0.36}, "initial-state_part_in_r²SCAN_eV": 0.47, "final-state_part_in_r²SCAN_eV": -0.81}], "in_r²SCAN": {"bader_charge_without_and_with_the_hole_e": [0.4, -0.73], "species'_gain_of_bader_electrons_with_the_hole": 0.14, "range_of_the_like_atoms'_initial-state_shifts_from_this_one_eV": [-0.29, 0.38], "correction_for_the_hole's_images_already_included_eV": 3.26}}, {"line": "C 1s", "atom": "C8", "which_is": "C in C12H33HfN4, bonded to 3 H and C", "atoms_like_it_with_itself": 4, "bond_lengths_ang": {"H": [1.09, 1.09, 1.09], "C": [1.52]}, "height_over_the_clean_face's_outermost_heavy_atom_ang": 4.8, "binding_energy_eV": {"r²SCAN": 289.74, "HSE06": 289.76, "PBEsol": 289.73}, "shifts": [{"from": "free Hf(NEtMe)4's C bonded to 3 H and C", "eV": {"r²SCAN": -0.36, "HSE06": -0.35, "PBEsol": -0.38}, "initial-state_part_in_r²SCAN_eV": 0.46, "final-state_part_in_r²SCAN_eV": -0.82}], "in_r²SCAN": {"bader_charge_without_and_with_the_hole_e": [-0.03, -1.11], "species'_gain_of_bader_electrons_with_the_hole": 0.13, "range_of_the_like_atoms'_initial-state_shifts_from_this_one_eV": [-0.11, 0.32], "correction_for_the_hole's_images_already_included_eV": 3.31}}, {"line": "Hf 4f7/2", "atom": "Hf9", "which_is": "surface Hf bonded to 6 O, and to N of the species", "atoms_like_it_with_itself": 1, "bond_lengths_ang": {"O": [2.04, 2.1, 2.14, 2.16, 2.19, 2.22], "species N": [2.53]}, "height_over_the_clean_face's_outermost_heavy_atom_ang": -1.9, "binding_energy_eV": {"r²SCAN": 20.92, "HSE06": 20.94, "PBEsol": 20.55}, "shifts": [{"from": "the substrate's own line", "eV": {"r²SCAN": 0.06, "HSE06": 0.11, "PBEsol": 0.05}, "initial-state_part_in_r²SCAN_eV": 0.13, "final-state_part_in_r²SCAN_eV": -0.07}], "in_r²SCAN": {"bader_charge_without_and_with_the_hole_e": [2.65, 2.75], "correction_for_the_hole's_images_already_included_eV": 2.65}}, {"line": "O 1s", "atom": "O10", "which_is": "surface O bonded to H and Hf, and to Hf of the species", "atoms_like_it_with_itself": 2, "bond_lengths_ang": {"H": [0.98], "Hf": [2.2], "species Hf": [2.18]}, "hydrogen_bonds": ["donated to O, 1.83 Å from the H"], "height_over_the_clean_face's_outermost_heavy_atom_ang": -0.3, "binding_energy_eV": {"r²SCAN": 535.73, "HSE06": 535.73, "PBEsol": 535.72}, "shifts": [{"from": "the substrate's own line", "eV": {"r²SCAN": 0.99, "HSE06": 1.01, "PBEsol": 0.83}, "initial-state_part_in_r²SCAN_eV": 0.27, "final-state_part_in_r²SCAN_eV": 0.72}], "in_r²SCAN": {"bader_charge_without_and_with_the_hole_e": [-1.34, -0.84], "range_of_the_like_atoms'_initial-state_shifts_from_this_one_eV": [0.0, 0.28], "correction_for_the_hole's_images_already_included_eV": 2.78}}], "agreement_of_the_functionals": {"shifts_whose_sign_they_agree_on": 8, "shifts_whose_sign_they_disagree_on": 0, "other_shifts_within_0.1_eV_of_zero_in_one_or_more": 3, "their_mean_span": "0.09 eV, or 17% of the shifts' mean size"}, "clean_face's_top_atoms'_binding_energies_in_r²SCAN_eV": ["O bonded to 2 H and Hf, 0.0 Å deep: 537.98", "Hf bonded to 6 O, 2.1 Å deep: 21.13", "O bonded to H and Hf, 0.3 Å deep: 535.97", "O bonded to H and 2 Hf, 1.0 Å deep: 536.33", "Hf bonded to 7 O, 2.6 Å deep: 21.05", "O bonded to 3 Hf, 1.7 Å deep: 534.41", "O bonded to 4 Hf, 3.0 Å deep: 535.10", "O bonded to 3 Hf, 2.3 Å deep: 534.28"], "structure": {"about": "In Å, with z along the outward normal. The atoms with lines are numbered, and the rest of the species and the slab's nearest atoms follow.", "cell_ang": [[11.87, 0.0, 0.0], [-4.945, 11.033, 0.0], [0.0, 0.0, 28.0]], "atoms": ["Hf1 0.00 0.00 0.00", "N2 -1.61 -1.47 -0.72", "C3 0.65 -2.06 2.21", "C4 1.12 3.20 0.54", "N5 1.59 1.87 0.10", "N6 -0.93 0.85 1.67", "C7 -0.62 0.88 3.10", "C8 0.86 0.93 3.46", "Hf9 -1.43 -1.83 -3.22", "O10 1.47 -0.27 -1.59", "H 1.77 1.95 -0.89", "C -2.32 -3.03 1.22", "C -1.57 -2.83 -0.09", "C -2.96 -0.91 -0.46", "H -2.09 -2.27 1.96", "H -3.41 -3.04 1.08", "H -2.04 -4.00 1.64", "H -1.97 -3.56 -0.82", "H -0.52 -3.08 0.09", "H -3.02 0.09 -0.87", "H -3.75 -1.50 -0.92", "H -3.17 -0.85 0.61", "C 2.57 -3.49 0.50", "C 2.48 -1.97 0.70", "N 1.15 -1.45 0.99", "H 1.92 -3.82 -0.32", "H 2.30 -4.04 1.40", "H 3.59 -3.75 0.22", "H 3.16 -1.71 1.52", "H 2.87 -1.48 -0.20", "H 0.40 -3.13 2.09", "H -0.24 -1.56 2.57", "H 1.41 -2.01 3.02", "C 4.09 1.76 -0.12", "C 2.88 1.52 0.77", "H 4.03 1.05 -0.96", "H 5.01 1.55 0.41", "H 4.13 2.79 -0.49", "H 2.85 0.48 1.07", "H 2.96 2.12 1.68", "H 0.73 3.12 1.56", "H 0.33 3.56 -0.11", "H 1.92 3.94 0.50", "C -2.15 1.64 1.47", "H 0.99 0.74 4.53", "H 1.28 1.91 3.24", "H 1.43 0.19 2.91", "H -1.10 1.76 3.55", "H -1.09 0.02 3.61", "H -2.00 2.69 1.77", "H -2.99 1.25 2.07", "H -2.46 1.63 0.43", "H 1.33 -1.23 -1.75", "H 0.35 -3.19 -1.50", "H -1.07 -5.22 -0.90", "H -0.77 2.35 -1.10", "O -0.15 -0.30 -3.63", "H -4.00 -3.79 -1.09", "O -0.40 -2.78 -4.78", "O -2.53 -0.02 -2.97", "O -0.91 1.43 -1.33", "O -3.16 -1.86 -4.50", "O -2.38 -3.80 -2.98", "Hf 1.84 0.26 -3.69", "O 0.41 -2.70 -2.33", "O 3.88 -0.09 -3.03", "O 3.74 3.61 -2.85", "O 0.93 4.69 -2.29", "O -6.82 -2.15 -1.32", "O -4.79 -3.78 -1.64", "H 8.56 3.57 -1.08", "H 7.03 1.68 -1.89", "H -6.03 -2.78 -1.30", "O -1.31 -6.07 -1.27", "Hf 4.85 1.80 -3.38", "H -6.43 -1.26 -1.25"]}, "run_times": ["the ground state of a slab in VASP, in PBEsol and then r²SCAN and then HSE06, with its answer to a field (193 atoms): 5,472 s on 16 vCPUs (AMD EPYC).", "a core hole of a slab in VASP, in PBEsol and then r²SCAN and then HSE06, 10 runs (193 atoms): 3,379 to 5,694 s each on 16 vCPUs (AMD EPYC, Intel Xeon)."]}